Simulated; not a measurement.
{"formula": "LaCuGa5", "space_group": "P4/mmm", "property": "optical response and colour of a metal", "method": {"name": "r²SCAN", "program": "dft", "known_error": "In our tests on 21 metals, its reflectance near 633 nm missed the measured one by 4 percentage points in the median, but by 19 to 28 in copper, TiN and AuAl₂, and in an earlier test by 38 in VN."}, "notes": ["The spectrum is that of independent particles, without local fields or spin–orbit coupling. The free electrons' damping isn't calculated, but taken as 0.1 eV. The transitions between bands are smeared by 0.1 eV, and their lifetimes, which would smooth peaks and dips, are left out.", "A reflectance is a flat surface's at normal incidence, and the colour is that of its mirror reflection in daylight. They and ε are means over polarisations. The film is free-standing and has that mean ε, and the sunlight is AM1.5G. The sphere is far smaller than the wavelength, and a value for a range is a mean over photon energy.", "r²SCAN misplaces the f levels of La, so the transitions from or to them are unreliable.", "The lowest plasmon is taken as the first energy at which ε₁ rises through zero with an ε₂ under 2, or under 5 if that zero is sharp. The strongest peak of energy loss can lie far higher. Over 8 eV ε₁ often grazes zero, so the plasmon can be many eV wide, and another zero could have counted. Its energy hasn't been tested against measurement."], "values": {"unscreened_plasma_energy_of_free_electrons_eV": 5.85, "least_unscreened_plasma_energy_over_polarisations_eV": 5.16, "polarisation_of_plasmon_and_onset": "across c", "lowest_plasmon_eV": 13.7, "interband_onset_eV": null, "reflectance_percent": {"450 nm": 69, "550 nm": 73, "633 nm": 72, "650 nm": 72}, "permittivity_at_633_nm": {"ε1": -17, "ε2": 30}, "interband_ε2": {"0.5 eV": 111, "0.75 eV": 77, "1 eV": 42, "1.25 eV": 27, "1.5 eV": 35, "2 eV": 28, "3 eV": 11, "5 eV": 6.4}, "plasmonic_quality_−ε1/ε2_at_633_nm": 0.59, "colour_CIELAB": {"L*": 88, "a*": -2, "b*": 3, "C*": 3}, "sunlight_absorbed_by_an_opaque_piece_percent": 27, "daylight_through_a_10_nm_film_percent": 16, "width_of_hyperbolic_range_eV": 0.0, "absorption_of_a_small_sphere_in_water_um2_per_um3": {"400 to 700 nm": 13, "700 to 1350 nm": 3.3}, "mean_interband_ε2_from_800_to_2500_nm": 53}, "structure": {"cell": {"a": 4.409, "c": 6.98}, "sites": [["La", "1a", 0, 0, 0], ["Cu", "1b", 0, 0, 0.5], ["Ga", "1c", 0.5, 0.5, 0], ["Ga", "4i", 0, 0.5, 0.3121]], "relaxed_in": "r²SCAN", "starting_structure": "a calculated one from the Alexandria database"}, "ground_state": {"method": "r²SCAN", "program": "dft", "energy_above_hull_meV_per_atom": 160, "magnetic_order": "none"}, "notes_on_the_results": {"notes": ["The free electrons' plasma energy is 5.85 eV (6.2 across c and 5.2 along c). The plasmon is given for light polarised across c, where the crystal conducts best. With the transitions between bands, the lowest plasmon lies at 13.70 eV, where that polarisation's ε₁ rises through zero and ε₂, with the free electrons' part, is 0.29.", "Up to 8 eV, the mean ε₂ of the transitions between bands has local peaks of 36 at 1.6 eV and 7.2 at 5.4 eV. For light polarised across c, the ε₂ of the transitions between bands is already over 1 at 0.3 eV, the lowest energy that is looked at, so no onset is given. A clear window, in which it stays under 1 just above the plasmon, is looked for only where the plasmon lies under 5 eV.", "At 633 nm, depending on the polarisation, it reflects 74% across c and 70% along c, a contrast of 4 points.", "The absorption of a small sphere of it in water has no strong, clear peak between 0.5 and 5 eV, but rises to 81 μm² per μm³ by 5 eV. The sphere's plasmon needs ε₁ near −3.5 and a small ε₂.", "From 1.35 eV to 1.56 eV, ε₁ is negative for one polarisation and positive for another. But to count as hyperbolic it has to be larger in size than ε₂ in both, and no such range is 0.05 eV wide. Within that stretch it comes nearest at 1.44 eV, where ε is −16 + 31i across c and 5.2 + 39i along c."]}, "run_times": {"this_property": ["r²SCAN single point with independent-particle optics (7 atoms, 490 k-points, 245-point k-mesh for the optics, 101 bands, k·p interpolation between the k-points): 96 s on 4 vCPUs (Intel Xeon)."]}}